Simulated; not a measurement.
{"material": "amorphous Ho₀.₈Sn₀.₂O₁.₆ on 4H-SiC", "family": "amorphous insulators on GaN and silicon carbide", "design": {"channel": "4H-SiC", "host": "Ho", "guest": "Sn", "share": 0.2, "nitrogen": 0}, "what": "one periodic stack of amorphous Ho₀.₈Sn₀.₂O₁.₆ and 4H-SiC(0001), with two interfaces", "formula": "Ho28Sn7C120H24O68Si120", "method": "Quenched from the melt with the learned potential PET-MAD, and partly relaxed in r²SCAN (our DFT code) with the channel's inner planes held. The barriers use this stack's line-up, HSE06 edges for the channel, and dielectric-dependent PBE0 edges for the vibrating glass. The channel is two mirrored halves, whose backs are capped with hydrogen and face each other across a gap.", "check_against_measurements": {"summary": "Barriers for holes were compared with 18 photoemission values from three groups, mostly of simple oxides on GaN. A change of insulator within one group's values was 0.63 eV off, against 1.03 eV for predicting no change, but among the metal oxides alone it was hardly better than predicting no change. Barriers for electrons failed the same check (1.6 eV off, no better than no change), and oxynitrides, the interface's own dipole and the other properties are unchecked.", "properties": {"barrier for holes": {"bar": "missed, with an error in a change of 0.63 eV, where 0.5 was allowed and predicting no change gives 1.03", "least_change_taken_as_resolved": "0.65 eV"}}, "failed": {"barrier for electrons": "an error in a change of 1.63 eV, against a bar of 0.50 and 1.60 for predicting no change"}}, "known_limit": "Against 12 measured cases on GaN and SiC, ten of this method's conduction edges were within about 0.8 eV, as often high as low. MgO's was about 3 eV too low, and that of an oxide of Al and Ti 1.5 eV too high. So a change in the barrier for electrons between insulators was no better than predicting none. Where our DFT code holds a lanthanide's 4f shell in the core, it uses pslibrary's PAW files with an added f projector. That projector was set by agreement with VASP, so a repeat in VASP isn't wholly independent.", "caveats": ["The learned potential treated Ho as Y. DFT has Ho with its 4f shell in the core, so the edges leave out any 4f levels.", "By our own rule, a cell is partly crystallised if its cations' strongest Bragg peak is over half a perfect crystal's. Glassy ones have 0.15 to 0.4 of it, and some lie between.", "The hybrid's gaps of these glasses can miss those of real films by about 2 eV either way. Silica's is 9.9 eV against a measured 8.9 (Afanas'ev and Stesmans, 2000), and MgO's barriers on GaN are 2.3 eV for holes and 0.1 for electrons, against a measured 1.2 and 2.8 (Supardan and colleagues, 2019)."], "quench_ps": 13.8, "partly_crystallised": false, "strongest_bragg_peak_of_the_cations": 0.384, "barriers_ev": {"electrons": null, "holes": null}, "r2scan_gap_at_one_k_point_ev": 0.007, "largest_force_left_ev_angstrom": 0.156, "structure_from_learned_potential": {"lattice_angstrom": [[9.228, 5.328, 0.0], [-9.228, 5.328, 0.0], [0.0, 0.0, 45.06]], "sites_fractional": [["Si", 0.004, 0.5048, 0.6092], ["Si", 0.1633, 0.8344, 0.6076], ["Si", 0.0038, 0.0033, 0.6084], ["Si", 0.1684, 0.3318, 0.6085], ["Si", 0.3338, 0.6617, 0.608], ["Si", 0.3324, 0.1626, 0.6078], ["Si", 0.4994, 0.4911, 0.6081], ["Si", 0.6643, 0.8283, 0.6109], ["Si", 0.4975, 0.9958, 0.6095], ["Si", 0.6692, 0.3343, 0.6079], ["Si", 0.8336, 0.667, 0.6108], ["Si", 0.8332, 0.1667, 0.6099], ["C", 0.1693, 0.6685, 0.5942], ["C", 0.3332, 0.997, 0.5938], ["C", 0.1676, 0.1665, 0.5934], ["C", 0.3345, 0.4967, 0.5939], ["C", 0.5007, 0.8311, 0.5947], ["C", 0.5007, 0.3286, 0.5932], ["C", 0.6658, 0.6637, 0.5954], ["C", 0.8323, 0.9985, 0.5959], ["C", 0.6659, 0.1641, 0.595], ["C", 0.8356, 0.5023, 0.5946], ["C", 0.9972, 0.8336, 0.5942], ["C", 0.0003, 0.3336, 0.5951], ["Si", 0.1671, 0.667, 0.5526], ["Si", 0.3336, 0.9994, 0.5524], ["Si", 0.1667, 0.1666, 0.5523], ["Si", 0.3335, 0.4994, 0.5524], ["Si", 0.5003, 0.8331, 0.5529], ["Si", 0.5002, 0.3326, 0.5522], ["Si", 0.6668, 0.6664, 0.5533], ["Si", 0.8328, 0.9996, 0.5533], ["Si", 0.6664, 0.1659, 0.553], ["Si", 0.8338, 0.5009, 0.5529], ["Si", 0.999, 0.8332, 0.5526], ["Si", 0.9997, 0.3332, 0.5531], ["C", 0.1667, 0.5, 0.5384], ["C", 0.3333, 0.8333, 0.5384], ["C", 0.1667, 1.0, 0.5384], ["C", 0.3333, 0.3333, 0.5384], ["C", 0.5, 0.6667, 0.5384], ["C", 0.5, 0.1667, 0.5384], ["C", 0.6667, 0.5, 0.5384], ["C", 0.8333, 0.8333, 0.5384], ["C", 0.6667, 1.0, 0.5384], ["C", 0.8333, 0.3333, 0.5384], ["C", 0.0, 0.6667, 0.5384], ["C", 0.0, 0.1667, 0.5384], ["Si", 0.1667, 0.5, 0.4964], ["Si", 0.3333, 0.8333, 0.4964], ["Si", 0.1667, 1.0, 0.4964], ["Si", 0.3333, 0.3333, 0.4964], ["Si", 0.5, 0.6667, 0.4964], ["Si", 0.5, 0.1667, 0.4964], ["Si", 0.6667, 0.5, 0.4964], ["Si", 0.8333, 0.8333, 0.4964], ["Si", 0.6667, 1.0, 0.4964], ["Si", 0.8333, 0.3333, 0.4964], ["Si", 0.0, 0.6667, 0.4964], ["Si", 0.0, 0.1667, 0.4964], ["C", 0.1667, 0.6667, 0.4824], ["C", 0.3333, 0.0, 0.4824], ["C", 0.1667, 0.1667, 0.4824], ["C", 0.3333, 0.5, 0.4824], ["C", 0.5, 0.8333, 0.4824], ["C", 0.5, 0.3333, 0.4824], ["C", 0.6667, 0.6667, 0.4824], ["C", 0.8333, 0.0, 0.4824], ["C", 0.6667, 0.1667, 0.4824], ["C", 0.8333, 0.5, 0.4824], ["C", 0.0, 0.8333, 0.4824], ["C", 0.0, 0.3333, 0.4824], ["Si", 0.1667, 0.6667, 0.4405], ["Si", 0.3333, 0.0, 0.4405], ["Si", 0.1667, 0.1667, 0.4405], ["Si", 0.3333, 0.5, 0.4405], ["Si", 0.5, 0.8333, 0.4405], ["Si", 0.5, 0.3333, 0.4405], ["Si", 0.6667, 0.6667, 0.4405], ["Si", 0.8333, 0.0, 0.4405], ["Si", 0.6667, 0.1667, 0.4405], ["Si", 0.8333, 0.5, 0.4405], ["Si", 0.0, 0.8333, 0.4405], ["Si", 0.0, 0.3333, 0.4405], ["C", 1.0, 0.5, 0.4267], ["C", 0.1667, 0.8333, 0.4267], ["C", 0.0, 0.0, 0.4267], ["C", 0.1667, 0.3333, 0.4267], ["C", 0.3333, 0.6667, 0.4267], ["C", 0.3333, 0.1667, 0.4267], ["C", 0.5, 0.5, 0.4267], ["C", 0.6667, 0.8333, 0.4267], ["C", 0.5, 1.0, 0.4267], ["C", 0.6667, 0.3333, 0.4267], ["C", 0.8333, 0.6667, 0.4267], ["C", 0.8333, 0.1667, 0.4267], ["Si", 1.0, 0.5, 0.3847], ["Si", 0.1667, 0.8333, 0.3847], ["Si", 0.0, 0.0, 0.3847], ["Si", 0.1667, 0.3333, 0.3847], ["Si", 0.3333, 0.6667, 0.3847], ["Si", 0.3333, 0.1667, 0.3847], ["Si", 0.5, 0.5, 0.3847], ["Si", 0.6667, 0.8333, 0.3847], ["Si", 0.5, 1.0, 0.3847], ["Si", 0.6667, 0.3333, 0.3847], ["Si", 0.8333, 0.6667, 0.3847], ["Si", 0.8333, 0.1667, 0.3847], ["C", 0.1667, 0.6667, 0.3707], ["C", 0.3333, 0.0, 0.3707], ["C", 0.1667, 0.1667, 0.3707], ["C", 0.3333, 0.5, 0.3707], ["C", 0.5, 0.8333, 0.3707], ["C", 0.5, 0.3333, 0.3707], ["C", 0.6667, 0.6667, 0.3707], ["C", 0.8333, 0.0, 0.3707], ["C", 0.6667, 0.1667, 0.3707], ["C", 0.8333, 0.5, 0.3707], ["C", 0.0, 0.8333, 0.3707], ["C", 0.0, 0.3333, 0.3707], ["H", 0.1667, 0.6667, 0.3469], ["H", 0.3333, 0.0, 0.3469], ["H", 0.1667, 0.1667, 0.3469], ["H", 0.3333, 0.5, 0.3469], ["H", 0.5, 0.8333, 0.3469], ["H", 0.5, 0.3333, 0.3469], ["H", 0.6667, 0.6667, 0.3469], ["H", 0.8333, 0.0, 0.3469], ["H", 0.6667, 0.1667, 0.3469], ["H", 0.8333, 0.5, 0.3469], ["H", 0.0, 0.8333, 0.3469], ["H", 0.0, 0.3333, 0.3469], ["Si", 0.9956, 0.5046, 0.0003], ["Si", 0.1645, 0.8389, 0.9989], ["Si", 0.9958, 0.006, 0.9989], ["Si", 0.1646, 0.3349, 1.0], ["Si", 0.328, 0.6639, 0.0003], ["Si", 0.3371, 0.1724, 0.9986], ["Si", 0.4986, 0.5053, 0.9985], ["Si", 0.6677, 0.8431, 0.9994], ["Si", 0.4994, 0.0042, 0.0012], ["Si", 0.6677, 0.3436, 0.9997], ["Si", 0.8307, 0.6736, 0.9981], ["Si", 0.83, 0.1749, 0.0], ["C", 0.1643, 0.671, 0.0137], ["C", 0.3316, 0.0031, 0.014], ["C", 0.1668, 0.1694, 0.0131], ["C", 0.3308, 0.5007, 0.0141], ["C", 0.4963, 0.834, 0.0136], ["C", 0.4996, 0.3393, 0.0137], ["C", 0.6658, 0.6729, 0.0133], ["C", 0.8325, 0.0076, 0.0143], ["C", 0.6641, 0.1729, 0.0145], ["C", 0.8332, 0.5084, 0.0139], ["C", 0.998, 0.8385, 0.0129], ["C", 0.9998, 0.3392, 0.0141], ["Si", 0.1662, 0.6676, 0.0556], ["Si", 0.3328, 0.0006, 0.0556], ["Si", 0.1669, 0.1671, 0.0553], ["Si", 0.3331, 0.4999, 0.0557], ["Si", 0.4993, 0.833, 0.0556], ["Si", 0.4998, 0.3343, 0.0553], ["Si", 0.6668, 0.6677, 0.0551], ["Si", 0.8333, 0.0011, 0.0556], ["Si", 0.6662, 0.1679, 0.0559], ["Si", 0.8333, 0.5017, 0.0556], ["Si", 0.9994, 0.8341, 0.0551], ["Si", 0.0001, 0.3343, 0.0557], ["C", 0.1667, 0.5, 0.0697], ["C", 0.3333, 0.8333, 0.0697], ["C", 0.1667, 1.0, 0.0697], ["C", 0.3333, 0.3333, 0.0697], ["C", 0.5, 0.6667, 0.0697], ["C", 0.5, 0.1667, 0.0697], ["C", 0.6667, 0.5, 0.0697], ["C", 0.8333, 0.8333, 0.0697], ["C", 0.6667, 1.0, 0.0697], ["C", 0.8333, 0.3333, 0.0697], ["C", 0.0, 0.6667, 0.0697], ["C", 0.0, 0.1667, 0.0697], ["Si", 0.1667, 0.5, 0.1118], ["Si", 0.3333, 0.8333, 0.1118], ["Si", 0.1667, 1.0, 0.1118], ["Si", 0.3333, 0.3333, 0.1118], ["Si", 0.5, 0.6667, 0.1118], ["Si", 0.5, 0.1667, 0.1118], ["Si", 0.6667, 0.5, 0.1118], ["Si", 0.8333, 0.8333, 0.1118], ["Si", 0.6667, 1.0, 0.1118], ["Si", 0.8333, 0.3333, 0.1118], ["Si", 0.0, 0.6667, 0.1118], ["Si", 0.0, 0.1667, 0.1118], ["C", 0.1667, 0.6667, 0.1258], ["C", 0.3333, 0.0, 0.1258], ["C", 0.1667, 0.1667, 0.1258], ["C", 0.3333, 0.5, 0.1258], ["C", 0.5, 0.8333, 0.1258], ["C", 0.5, 0.3333, 0.1258], ["C", 0.6667, 0.6667, 0.1258], ["C", 0.8333, 0.0, 0.1258], ["C", 0.6667, 0.1667, 0.1258], ["C", 0.8333, 0.5, 0.1258], ["C", 0.0, 0.8333, 0.1258], ["C", 0.0, 0.3333, 0.1258], ["Si", 0.1667, 0.6667, 0.1676], ["Si", 0.3333, 0.0, 0.1676], ["Si", 0.1667, 0.1667, 0.1676], ["Si", 0.3333, 0.5, 0.1676], ["Si", 0.5, 0.8333, 0.1676], ["Si", 0.5, 0.3333, 0.1676], ["Si", 0.6667, 0.6667, 0.1676], ["Si", 0.8333, 0.0, 0.1676], ["Si", 0.6667, 0.1667, 0.1676], ["Si", 0.8333, 0.5, 0.1676], ["Si", 0.0, 0.8333, 0.1676], ["Si", 0.0, 0.3333, 0.1676], ["C", 1.0, 0.5, 0.1815], ["C", 0.1667, 0.8333, 0.1815], ["C", 0.0, 0.0, 0.1815], ["C", 0.1667, 0.3333, 0.1815], ["C", 0.3333, 0.6667, 0.1815], ["C", 0.3333, 0.1667, 0.1815], ["C", 0.5, 0.5, 0.1815], ["C", 0.6667, 0.8333, 0.1815], ["C", 0.5, 1.0, 0.1815], ["C", 0.6667, 0.3333, 0.1815], ["C", 0.8333, 0.6667, 0.1815], ["C", 0.8333, 0.1667, 0.1815], ["Si", 1.0, 0.5, 0.2235], ["Si", 0.1667, 0.8333, 0.2235], ["Si", 0.0, 0.0, 0.2235], ["Si", 0.1667, 0.3333, 0.2235], ["Si", 0.3333, 0.6667, 0.2235], ["Si", 0.3333, 0.1667, 0.2235], ["Si", 0.5, 0.5, 0.2235], ["Si", 0.6667, 0.8333, 0.2235], ["Si", 0.5, 1.0, 0.2235], ["Si", 0.6667, 0.3333, 0.2235], ["Si", 0.8333, 0.6667, 0.2235], ["Si", 0.8333, 0.1667, 0.2235], ["C", 0.1667, 0.6667, 0.2375], ["C", 0.3333, 0.0, 0.2375], ["C", 0.1667, 0.1667, 0.2375], ["C", 0.3333, 0.5, 0.2375], ["C", 0.5, 0.8333, 0.2375], ["C", 0.5, 0.3333, 0.2375], ["C", 0.6667, 0.6667, 0.2375], ["C", 0.8333, 0.0, 0.2375], ["C", 0.6667, 0.1667, 0.2375], ["C", 0.8333, 0.5, 0.2375], ["C", 0.0, 0.8333, 0.2375], ["C", 0.0, 0.3333, 0.2375], ["H", 0.1667, 0.6667, 0.2613], ["H", 0.3333, 0.0, 0.2613], ["H", 0.1667, 0.1667, 0.2613], ["H", 0.3333, 0.5, 0.2613], ["H", 0.5, 0.8333, 0.2613], ["H", 0.5, 0.3333, 0.2613], ["H", 0.6667, 0.6667, 0.2613], ["H", 0.8333, 0.0, 0.2613], ["H", 0.6667, 0.1667, 0.2613], ["H", 0.8333, 0.5, 0.2613], ["H", 0.0, 0.8333, 0.2613], ["H", 0.0, 0.3333, 0.2613], ["O", 0.8671, 0.4463, 0.7227], ["O", 0.3692, 0.3104, 0.8793], ["Ho", 0.3953, 0.9153, 0.8039], ["Ho", 0.4911, 0.2781, 0.674], ["O", 0.5607, 0.4678, 0.7056], ["Ho", 0.6715, 0.7329, 0.8051], ["O", 0.1575, 0.33, 0.9631], ["O", 0.4448, 0.776, 0.9001], ["O", 0.1364, 0.0575, 0.845], ["O", 0.3882, 0.139, 0.814], ["O", 0.4519, 0.7425, 0.7939], ["Sn", 0.0785, 0.1871, 0.6763], ["O", 0.2062, 0.6612, 0.7528], ["O", 0.8308, 0.1684, 0.6465], ["Ho", 0.3685, 0.3621, 0.7377], ["O", 0.8257, 0.1899, 0.9647], ["O", 0.6536, 0.8201, 0.6472], ["O", 0.8377, 0.9531, 0.7916], ["O", 0.039, 0.3142, 0.8308], ["O", 0.2308, 0.3975, 0.7692], ["Sn", 0.5973, 0.3052, 0.8065], ["Ho", 0.1615, 0.0275, 0.9323], ["O", 0.0467, 0.0933, 0.9004], ["Ho", 0.0801, 0.4267, 0.737], ["Ho", 0.8692, 0.0896, 0.9286], ["O", 0.5826, 0.3391, 0.7613], ["O", 0.473, 0.7992, 0.6948], ["O", 0.0369, 0.8313, 0.903], ["Ho", 0.8514, 0.1588, 0.8041], ["O", 0.0214, 0.3346, 0.9052], ["Ho", 0.3428, 0.8341, 0.935], ["O", 0.3477, 0.1691, 0.9627], ["O", 0.4957, 0.4688, 0.6438], ["O", 0.4998, 0.0029, 0.9648], ["O", 0.6752, 0.34, 0.6439], ["Ho", 0.297, 0.802, 0.6709], ["Ho", 0.7425, 0.556, 0.7394], ["O", 0.011, 0.5186, 0.6448], ["O", 0.6758, 0.8615, 0.9636], ["O", 0.6537, 0.9742, 0.7338], ["Ho", 0.6693, 0.9969, 0.6796], ["O", 0.2132, 0.9214, 0.7775], ["Ho", 0.3734, 0.1171, 0.8643], ["Ho", 0.5628, 0.5043, 0.8633], ["O", 0.1528, 0.8394, 0.6435], ["O", 0.3369, 0.528, 0.7169], ["Ho", 0.8565, 0.3672, 0.6752], ["O", 0.69, 0.1321, 0.9032], ["Ho", 0.9289, 0.6275, 0.923], ["Sn", 0.608, 0.9159, 0.8738], ["Sn", 0.1267, 0.4684, 0.9396], ["O", 0.1522, 0.6356, 0.9149], ["Ho", 0.4749, 0.6059, 0.6757], ["Ho", 0.5628, 0.1847, 0.9354], ["Ho", 0.2369, 0.6757, 0.8687], ["O", 0.9705, 0.5472, 0.8653], ["Ho", 0.8343, 0.9402, 0.7432], ["O", 0.9017, 0.2283, 0.7578], ["Ho", 0.989, 0.841, 0.6773], ["O", 0.1659, 0.8229, 0.7056], ["O", 0.2507, 0.2156, 0.7013], ["O", 0.3331, 0.6501, 0.6441], ["O", 0.8177, 0.3844, 0.8145], ["O", 0.4197, 0.916, 0.8521], ["O", 0.577, 0.4861, 0.8143], ["O", 0.0193, 0.0166, 0.6449], ["O", 0.8267, 0.679, 0.9616], ["O", 0.7594, 0.0788, 0.849], ["Ho", 0.6449, 0.6877, 0.9346], ["O", 0.6764, 0.3594, 0.9641], ["O", 0.6456, 0.7032, 0.7533], ["O", 0.3087, 0.6463, 0.9637], ["O", 0.1682, 0.6803, 0.8204], ["O", 0.926, 0.6365, 0.7768], ["O", 0.4974, 0.517, 0.963], ["O", 0.922, 0.7835, 0.7278], ["O", 0.3301, 0.1537, 0.6431], ["O", 0.6277, 0.755, 0.8516], ["O", 0.1642, 0.8428, 0.9624], ["O", 0.4893, 0.9819, 0.6458], ["Ho", 0.6951, 0.2036, 0.7429], ["Ho", 0.4538, 0.7366, 0.7428], ["O", 0.8416, 0.6801, 0.6468], ["O", 0.0146, 0.3139, 0.6955], ["O", 0.2997, 0.5216, 0.8543], ["Ho", 0.2413, 0.5211, 0.8074], ["Ho", 0.1534, 0.2796, 0.869], ["Ho", 0.9194, 0.8825, 0.871], ["O", 0.7514, 0.8906, 0.902], ["O", 0.6138, 0.1202, 0.7911], ["O", 0.6339, 0.1856, 0.6956], ["O", 0.6061, 0.2975, 0.8554], ["Ho", 0.8215, 0.3036, 0.8664], ["O", 0.8617, 0.7229, 0.8335], ["O", 0.9922, 0.0148, 0.9628], ["O", 0.359, 0.0311, 0.9104], ["Sn", 0.9488, 0.6041, 0.8216], ["Sn", 0.0932, 0.7666, 0.7479], ["Sn", 0.1776, 0.0851, 0.7987], ["O", 0.9095, 0.0078, 0.6962], ["O", 0.9911, 0.5075, 0.9635], ["O", 0.7228, 0.5908, 0.9005], ["O", 0.1769, 0.3322, 0.6443]]}, "structure_after_r2scan": {"lattice_angstrom": [[9.228, 5.328, 0.0], [-9.228, 5.328, 0.0], [0.0, 0.0, 45.06]], "sites_fractional": [["Si", 0.0027, 0.5019, 0.6096], ["Si", 0.1631, 0.8323, 0.6079], ["Si", 0.0035, 0.001, 0.6086], ["Si", 0.1683, 0.3303, 0.6092], ["Si", 0.3321, 0.6606, 0.6082], ["Si", 0.3332, 0.1616, 0.6082], ["Si", 0.5003, 0.4899, 0.6083], ["Si", 0.6635, 0.8262, 0.611], ["Si", 0.4982, 0.995, 0.6098], ["Si", 0.6695, 0.3328, 0.6082], ["Si", 0.834, 0.6661, 0.6108], ["Si", 0.8327, 0.1638, 0.6103], ["C", 0.167, 0.6656, 0.5943], ["C", 0.3325, 0.9948, 0.5941], ["C", 0.1669, 0.1647, 0.5938], ["C", 0.3336, 0.4951, 0.5944], ["C", 0.4991, 0.8288, 0.5948], ["C", 0.5003, 0.3267, 0.5934], ["C", 0.665, 0.6615, 0.5954], ["C", 0.8312, 0.9955, 0.5961], ["C", 0.6655, 0.1621, 0.5952], ["C", 0.8343, 0.4999, 0.5946], ["C", 0.997, 0.8316, 0.5943], ["C", 0.9992, 0.3305, 0.5954], ["Si", 0.167, 0.6669, 0.5527], ["Si", 0.3339, 0.9996, 0.5526], ["Si", 0.1671, 0.1669, 0.5525], ["Si", 0.3337, 0.4994, 0.5527], ["Si", 0.5005, 0.8332, 0.553], ["Si", 0.5005, 0.3326, 0.5523], ["Si", 0.6671, 0.6665, 0.5532], ["Si", 0.833, 0.9994, 0.5534], ["Si", 0.6666, 0.166, 0.5531], ["Si", 0.8341, 0.501, 0.5529], ["Si", 0.9994, 0.8333, 0.5527], ["Si", 0.0001, 0.3332, 0.5532], ["C", 0.1667, 0.5, 0.5384], ["C", 0.3333, 0.8333, 0.5384], ["C", 0.1667, 1.0, 0.5384], ["C", 0.3333, 0.3333, 0.5384], ["C", 0.5, 0.6667, 0.5384], ["C", 0.5, 0.1667, 0.5384], ["C", 0.6667, 0.5, 0.5384], ["C", 0.8333, 0.8333, 0.5384], ["C", 0.6667, 1.0, 0.5384], ["C", 0.8333, 0.3333, 0.5384], ["C", 0.0, 0.6667, 0.5384], ["C", 0.0, 0.1667, 0.5384], ["Si", 0.1667, 0.5, 0.4964], ["Si", 0.3333, 0.8333, 0.4964], ["Si", 0.1667, 1.0, 0.4964], ["Si", 0.3333, 0.3333, 0.4964], ["Si", 0.5, 0.6667, 0.4964], ["Si", 0.5, 0.1667, 0.4964], ["Si", 0.6667, 0.5, 0.4964], ["Si", 0.8333, 0.8333, 0.4964], ["Si", 0.6667, 1.0, 0.4964], ["Si", 0.8333, 0.3333, 0.4964], ["Si", 0.0, 0.6667, 0.4964], ["Si", 0.0, 0.1667, 0.4964], ["C", 0.1667, 0.6667, 0.4824], ["C", 0.3333, 0.0, 0.4824], ["C", 0.1667, 0.1667, 0.4824], ["C", 0.3333, 0.5, 0.4824], ["C", 0.5, 0.8333, 0.4824], ["C", 0.5, 0.3333, 0.4824], ["C", 0.6667, 0.6667, 0.4824], ["C", 0.8333, 0.0, 0.4824], ["C", 0.6667, 0.1667, 0.4824], ["C", 0.8333, 0.5, 0.4824], ["C", 0.0, 0.8333, 0.4824], ["C", 0.0, 0.3333, 0.4824], ["Si", 0.1667, 0.6667, 0.4405], ["Si", 0.3333, 0.0, 0.4405], ["Si", 0.1667, 0.1667, 0.4405], ["Si", 0.3333, 0.5, 0.4405], ["Si", 0.5, 0.8333, 0.4405], ["Si", 0.5, 0.3333, 0.4405], ["Si", 0.6667, 0.6667, 0.4405], ["Si", 0.8333, 0.0, 0.4405], ["Si", 0.6667, 0.1667, 0.4405], ["Si", 0.8333, 0.5, 0.4405], ["Si", 0.0, 0.8333, 0.4405], ["Si", 0.0, 0.3333, 0.4405], ["C", 1.0, 0.5, 0.4267], ["C", 0.1667, 0.8333, 0.4267], ["C", 0.0, 0.0, 0.4267], ["C", 0.1667, 0.3333, 0.4267], ["C", 0.3333, 0.6667, 0.4267], ["C", 0.3333, 0.1667, 0.4267], ["C", 0.5, 0.5, 0.4267], ["C", 0.6667, 0.8333, 0.4267], ["C", 0.5, 1.0, 0.4267], ["C", 0.6667, 0.3333, 0.4267], ["C", 0.8333, 0.6667, 0.4267], ["C", 0.8333, 0.1667, 0.4267], ["Si", 1.0, 0.5, 0.3847], ["Si", 0.1667, 0.8333, 0.3847], ["Si", 0.0, 0.0, 0.3847], ["Si", 0.1667, 0.3333, 0.3847], ["Si", 0.3333, 0.6667, 0.3847], ["Si", 0.3333, 0.1667, 0.3847], ["Si", 0.5, 0.5, 0.3847], ["Si", 0.6667, 0.8333, 0.3847], ["Si", 0.5, 1.0, 0.3847], ["Si", 0.6667, 0.3333, 0.3847], ["Si", 0.8333, 0.6667, 0.3847], ["Si", 0.8333, 0.1667, 0.3847], ["C", 0.1667, 0.6667, 0.3707], ["C", 0.3333, 0.0, 0.3707], ["C", 0.1667, 0.1667, 0.3707], ["C", 0.3333, 0.5, 0.3707], ["C", 0.5, 0.8333, 0.3707], ["C", 0.5, 0.3333, 0.3707], ["C", 0.6667, 0.6667, 0.3707], ["C", 0.8333, 0.0, 0.3707], ["C", 0.6667, 0.1667, 0.3707], ["C", 0.8333, 0.5, 0.3707], ["C", 0.0, 0.8333, 0.3707], ["C", 0.0, 0.3333, 0.3707], ["H", 0.1667, 0.6667, 0.3469], ["H", 0.3333, 0.0, 0.3469], ["H", 0.1667, 0.1667, 0.3469], ["H", 0.3333, 0.5, 0.3469], ["H", 0.5, 0.8333, 0.3469], ["H", 0.5, 0.3333, 0.3469], ["H", 0.6667, 0.6667, 0.3469], ["H", 0.8333, 0.0, 0.3469], ["H", 0.6667, 0.1667, 0.3469], ["H", 0.8333, 0.5, 0.3469], ["H", 0.0, 0.8333, 0.3469], ["H", 0.0, 0.3333, 0.3469], ["Si", 0.9962, 0.5027, 0.0004], ["Si", 0.1654, 0.8375, 0.9986], ["Si", 0.9965, 0.0052, 0.9983], ["Si", 0.1662, 0.3349, 1.0], ["Si", 0.3287, 0.6636, 0.9999], ["Si", 0.3359, 0.1706, 0.9979], ["Si", 0.499, 0.5047, 0.9982], ["Si", 0.6683, 0.8417, 0.9986], ["Si", 0.5006, 0.0043, 0.9999], ["Si", 0.6685, 0.3417, 0.9993], ["Si", 0.8314, 0.6719, 0.998], ["Si", 0.8335, 0.1734, 0.9998], ["C", 0.1642, 0.6693, 0.0136], ["C", 0.3322, 0.002, 0.0135], ["C", 0.1665, 0.1679, 0.0129], ["C", 0.3316, 0.5003, 0.0141], ["C", 0.4968, 0.8336, 0.0129], ["C", 0.4988, 0.3369, 0.0132], ["C", 0.6657, 0.6711, 0.0131], ["C", 0.8322, 0.0047, 0.0141], ["C", 0.6651, 0.1708, 0.014], ["C", 0.8328, 0.506, 0.0138], ["C", 0.998, 0.8369, 0.0126], ["C", 0.0004, 0.3378, 0.0142], ["Si", 0.1666, 0.6677, 0.0555], ["Si", 0.3334, 0.0008, 0.0553], ["Si", 0.1672, 0.167, 0.0551], ["Si", 0.3336, 0.5002, 0.0556], ["Si", 0.4997, 0.8334, 0.0552], ["Si", 0.4999, 0.3342, 0.0551], ["Si", 0.6671, 0.6679, 0.055], ["Si", 0.8336, 0.001, 0.0555], ["Si", 0.6666, 0.1678, 0.0555], ["Si", 0.8335, 0.5017, 0.0555], ["Si", 0.9998, 0.8343, 0.0549], ["Si", 0.0006, 0.3344, 0.0557], ["C", 0.1667, 0.5, 0.0697], ["C", 0.3333, 0.8333, 0.0697], ["C", 0.1667, 1.0, 0.0697], ["C", 0.3333, 0.3333, 0.0697], ["C", 0.5, 0.6667, 0.0697], ["C", 0.5, 0.1667, 0.0697], ["C", 0.6667, 0.5, 0.0697], ["C", 0.8333, 0.8333, 0.0697], ["C", 0.6667, 1.0, 0.0697], ["C", 0.8333, 0.3333, 0.0697], ["C", 0.0, 0.6667, 0.0697], ["C", 0.0, 0.1667, 0.0697], ["Si", 0.1667, 0.5, 0.1118], ["Si", 0.3333, 0.8333, 0.1118], ["Si", 0.1667, 1.0, 0.1118], ["Si", 0.3333, 0.3333, 0.1118], ["Si", 0.5, 0.6667, 0.1118], ["Si", 0.5, 0.1667, 0.1118], ["Si", 0.6667, 0.5, 0.1118], ["Si", 0.8333, 0.8333, 0.1118], ["Si", 0.6667, 1.0, 0.1118], ["Si", 0.8333, 0.3333, 0.1118], ["Si", 0.0, 0.6667, 0.1118], ["Si", 0.0, 0.1667, 0.1118], ["C", 0.1667, 0.6667, 0.1258], ["C", 0.3333, 0.0, 0.1258], ["C", 0.1667, 0.1667, 0.1258], ["C", 0.3333, 0.5, 0.1258], ["C", 0.5, 0.8333, 0.1258], ["C", 0.5, 0.3333, 0.1258], ["C", 0.6667, 0.6667, 0.1258], ["C", 0.8333, 0.0, 0.1258], ["C", 0.6667, 0.1667, 0.1258], ["C", 0.8333, 0.5, 0.1258], ["C", 0.0, 0.8333, 0.1258], ["C", 0.0, 0.3333, 0.1258], ["Si", 0.1667, 0.6667, 0.1676], ["Si", 0.3333, 0.0, 0.1676], ["Si", 0.1667, 0.1667, 0.1676], ["Si", 0.3333, 0.5, 0.1676], ["Si", 0.5, 0.8333, 0.1676], ["Si", 0.5, 0.3333, 0.1676], ["Si", 0.6667, 0.6667, 0.1676], ["Si", 0.8333, 0.0, 0.1676], ["Si", 0.6667, 0.1667, 0.1676], ["Si", 0.8333, 0.5, 0.1676], ["Si", 0.0, 0.8333, 0.1676], ["Si", 0.0, 0.3333, 0.1676], ["C", 1.0, 0.5, 0.1815], ["C", 0.1667, 0.8333, 0.1815], ["C", 0.0, 0.0, 0.1815], ["C", 0.1667, 0.3333, 0.1815], ["C", 0.3333, 0.6667, 0.1815], ["C", 0.3333, 0.1667, 0.1815], ["C", 0.5, 0.5, 0.1815], ["C", 0.6667, 0.8333, 0.1815], ["C", 0.5, 1.0, 0.1815], ["C", 0.6667, 0.3333, 0.1815], ["C", 0.8333, 0.6667, 0.1815], ["C", 0.8333, 0.1667, 0.1815], ["Si", 1.0, 0.5, 0.2235], ["Si", 0.1667, 0.8333, 0.2235], ["Si", 0.0, 0.0, 0.2235], ["Si", 0.1667, 0.3333, 0.2235], ["Si", 0.3333, 0.6667, 0.2235], ["Si", 0.3333, 0.1667, 0.2235], ["Si", 0.5, 0.5, 0.2235], ["Si", 0.6667, 0.8333, 0.2235], ["Si", 0.5, 1.0, 0.2235], ["Si", 0.6667, 0.3333, 0.2235], ["Si", 0.8333, 0.6667, 0.2235], ["Si", 0.8333, 0.1667, 0.2235], ["C", 0.1667, 0.6667, 0.2375], ["C", 0.3333, 0.0, 0.2375], ["C", 0.1667, 0.1667, 0.2375], ["C", 0.3333, 0.5, 0.2375], ["C", 0.5, 0.8333, 0.2375], ["C", 0.5, 0.3333, 0.2375], ["C", 0.6667, 0.6667, 0.2375], ["C", 0.8333, 0.0, 0.2375], ["C", 0.6667, 0.1667, 0.2375], ["C", 0.8333, 0.5, 0.2375], ["C", 0.0, 0.8333, 0.2375], ["C", 0.0, 0.3333, 0.2375], ["H", 0.1667, 0.6667, 0.2613], ["H", 0.3333, 0.0, 0.2613], ["H", 0.1667, 0.1667, 0.2613], ["H", 0.3333, 0.5, 0.2613], ["H", 0.5, 0.8333, 0.2613], ["H", 0.5, 0.3333, 0.2613], ["H", 0.6667, 0.6667, 0.2613], ["H", 0.8333, 0.0, 0.2613], ["H", 0.6667, 0.1667, 0.2613], ["H", 0.8333, 0.5, 0.2613], ["H", 0.0, 0.8333, 0.2613], ["H", 0.0, 0.3333, 0.2613], ["O", 0.8668, 0.4374, 0.7226], ["O", 0.3634, 0.2963, 0.8757], ["Ho", 0.3861, 0.894, 0.803], ["Ho", 0.4969, 0.2752, 0.6739], ["O", 0.555, 0.4565, 0.7056], ["Ho", 0.6594, 0.7068, 0.804], ["O", 0.1637, 0.3325, 0.9634], ["O", 0.4343, 0.7622, 0.8995], ["O", 0.1326, 0.0188, 0.8443], ["O", 0.3833, 0.1185, 0.813], ["O", 0.4423, 0.7224, 0.7935], ["Sn", 0.0717, 0.1757, 0.6764], ["O", 0.1983, 0.6447, 0.7523], ["O", 0.8293, 0.1611, 0.6468], ["Ho", 0.3639, 0.3504, 0.7368], ["O", 0.8368, 0.1849, 0.9646], ["O", 0.6482, 0.8141, 0.6472], ["O", 0.8198, 0.9305, 0.7918], ["O", 0.0307, 0.2877, 0.8305], ["O", 0.2313, 0.3899, 0.7684], ["Sn", 0.5905, 0.284, 0.8052], ["Ho", 0.1529, 0.0135, 0.932], ["O", 0.0412, 0.0797, 0.8989], ["Ho", 0.0769, 0.4119, 0.7373], ["Ho", 0.8637, 0.0865, 0.9268], ["O", 0.5805, 0.3202, 0.76], ["O", 0.4695, 0.7888, 0.6953], ["O", 0.0185, 0.8129, 0.9045], ["Ho", 0.8401, 0.1374, 0.8044], ["O", 0.0328, 0.3289, 0.9058], ["Ho", 0.3412, 0.83, 0.9344], ["O", 0.3415, 0.1636, 0.9618], ["O", 0.4972, 0.4657, 0.644], ["O", 0.5001, 0.0049, 0.9633], ["O", 0.6764, 0.3362, 0.6442], ["Ho", 0.3022, 0.8073, 0.6714], ["Ho", 0.7353, 0.5378, 0.7388], ["O", 0.0053, 0.5091, 0.6452], ["O", 0.6752, 0.8551, 0.9627], ["O", 0.6526, 0.9602, 0.7335], ["Ho", 0.6695, 0.986, 0.6802], ["O", 0.2054, 0.9017, 0.7769], ["Ho", 0.3634, 0.0986, 0.863], ["Ho", 0.569, 0.4828, 0.8626], ["O", 0.1525, 0.8341, 0.6439], ["O", 0.3298, 0.5144, 0.7161], ["Ho", 0.8543, 0.3571, 0.6755], ["O", 0.7101, 0.1675, 0.9064], ["Ho", 0.9169, 0.6067, 0.9239], ["Sn", 0.59, 0.876, 0.8703], ["Sn", 0.1281, 0.4658, 0.9399], ["O", 0.1452, 0.6302, 0.9151], ["Ho", 0.4579, 0.5931, 0.6749], ["Ho", 0.5532, 0.1873, 0.9341], ["Ho", 0.2202, 0.6614, 0.8685], ["O", 0.9604, 0.5294, 0.8649], ["Ho", 0.8251, 0.9173, 0.7435], ["O", 0.8993, 0.2203, 0.7592], ["Ho", 0.9872, 0.833, 0.6773], ["O", 0.1605, 0.8115, 0.7055], ["O", 0.2425, 0.2045, 0.7015], ["O", 0.327, 0.6496, 0.6444], ["O", 0.8099, 0.3655, 0.8137], ["O", 0.4051, 0.891, 0.8508], ["O", 0.5734, 0.4652, 0.8131], ["O", 0.0179, 0.0098, 0.6452], ["O", 0.8252, 0.6733, 0.9614], ["O", 0.7382, 0.0579, 0.8497], ["Ho", 0.6483, 0.6808, 0.9344], ["O", 0.6756, 0.354, 0.9637], ["O", 0.637, 0.6848, 0.7529], ["O", 0.3087, 0.6463, 0.9633], ["O", 0.1557, 0.6611, 0.8197], ["O", 0.9155, 0.6234, 0.7769], ["O", 0.4981, 0.5162, 0.9626], ["O", 0.913, 0.7653, 0.727], ["O", 0.3328, 0.1526, 0.6436], ["O", 0.6047, 0.7159, 0.8503], ["O", 0.1663, 0.8401, 0.9621], ["O", 0.4911, 0.9807, 0.6463], ["Ho", 0.6939, 0.1888, 0.7429], ["Ho", 0.4477, 0.7189, 0.7426], ["O", 0.8407, 0.677, 0.6467], ["O", 0.0054, 0.2983, 0.6961], ["O", 0.2791, 0.5095, 0.8545], ["Ho", 0.2288, 0.504, 0.8076], ["Ho", 0.1499, 0.2756, 0.8697], ["Ho", 0.9222, 0.8727, 0.8708], ["O", 0.7432, 0.8801, 0.8996], ["O", 0.6067, 0.0991, 0.7904], ["O", 0.6342, 0.1755, 0.6956], ["O", 0.5979, 0.2779, 0.8544], ["Ho", 0.808, 0.2863, 0.8661], ["O", 0.8449, 0.6984, 0.8348], ["O", 0.9916, 0.0111, 0.9622], ["O", 0.3507, 0.02, 0.9092], ["Sn", 0.9362, 0.5853, 0.8213], ["Sn", 0.083, 0.7473, 0.7473], ["Sn", 0.1727, 0.0638, 0.7984], ["O", 0.9037, 0.9933, 0.6964], ["O", 0.9901, 0.5023, 0.9636], ["O", 0.7095, 0.5608, 0.9021], ["O", 0.1752, 0.3275, 0.6453]]}, "definitions": "The barrier for holes is the channel's valence edge less the insulator's, and that for electrons is the insulator's conduction edge less the channel's. By our own rule, the glass's valence edge passes over one filled level for every 20 anions, which in oxides usually puts it 0.2 to 0.7 eV under the highest, and with nitrogen can put it further. Its conduction edge passes over up to as many empty levels that are spread over fewer than ten atoms.", "notes_on_the_results": {"why_null": "Most of this design's stacks have no gap, so charge can cross their interfaces and pin the line-up. The mean barriers are left null, as are those of each stack with no gap."}, "run_times": ["r²SCAN and HSE06 on the channel's crystal in our DFT code (8 atoms): 8 s on 16 vCPUs (Intel Xeon).", "melt, quench and vibrations of the glass with PET-MAD, 6 runs (104 atoms): 1,401 to 1,928 s each on 4 vCPUs (AMD EPYC).", "r²SCAN relaxation of the glass in our DFT code, 6 runs (104 atoms): 164 to 677 s each on 16 vCPUs (AMD EPYC, Intel Xeon).", "levels of the glass in our DFT code, once with HSE06 and twice with dielectric-dependent PBE0, 6 runs (104 atoms): 376 to 603 s each on 16 vCPUs (Intel Xeon).", "melt and quench of the insulator on the channel with PET-MAD, 10 runs (271 atoms): 917 to 2,056 s each on 16 vCPUs (AMD EPYC).", "r²SCAN relaxation of the stack in our DFT code, 10 runs (367 atoms): 261 to 709 s each on 16 vCPUs (AMD EPYC, Intel Xeon)."]}